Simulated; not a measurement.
{"formula": "CaLa3Ir", "space_group": "P2_1", "property": "relaxed structure and formation energy", "method": {"name": "r²SCAN", "program": "dft", "known_error": "On alloys and other crystals with few anions or none in our tests, it missed measured formation enthalpies by 0.05 eV per atom and volumes by 1.5% on average. Its competing phases and elements may have used any of our builds. Put on one zero, their energies agreed within 0.13 meV per atom in nine of ten, but about one magnetic run in fifty ended in another state."}, "notes": ["The values with spin–orbit coupling rest on a further run, with no atom moved and the spins started along c. All the others leave it out.", "The hull is built from a list of measured and predicted phases of these elements, in the same method. Most of those were relaxed by a learned potential and then loosely by DFT, which in a few left the potential's cell as it was.", "In our tests the cohesive energies of 22 transition metals missed by 0.4 eV per atom on average, and a compound carries its elements' errors in proportion.", "The states at the Fermi level are averaged over about 0.1 eV.", "A label such as La1 counts that element's sites, in the structure's order.", "The formation energy is relative to fcc Ca, double hcp La and fcc Ir.", "Our list of phases has no other structure of this formula, so none was compared."], "caution": "Some of these results are doubtful; see the notes after them.", "structure": {"cell": {"a": 6.366, "b": 7.312, "c": 7.561, "beta": 98.06}, "sites": [["Ca", "2a", 0.0188, 0, 0.1005], ["La", "2a", 0.0773, 0.4615, 0.4144], ["La", "2a", 0.4565, 0.7493, 0.7376], ["La", "2a", 0.478, 0.2485, 0.7493], ["Ir", "2a", 0.3105, 0.0268, 0.4571]], "relaxed_in": "r²SCAN", "before_relaxation": {"source": "a calculated one from the Alexandria database", "space_group": "P2_1", "cell": {"a": 6.363, "b": 7.285, "c": 7.509, "beta": 96.25}, "sites": [["Ca", "2a", 0.0312, 0, 0.1001], ["La", "2a", 0.0872, 0.4594, 0.4143], ["La", "2a", 0.441, 0.7474, 0.7382], ["La", "2a", 0.4705, 0.2467, 0.7514], ["Ir", "2a", 0.3115, 0.0241, 0.4567]]}}, "values": {"formation_energy_eV_per_atom": -0.387, "energy_above_hull_meV_per_atom": 40, "cohesive_energy_eV_per_atom": 4.59, "band_gap_eV": 0.0, "states_at_fermi_level_per_eV_per_atom": 0.9, "unenhanced_sommerfeld_coefficient_mJ_per_K2_per_mol_of_atoms": 2.11, "density_g_per_cm3": 6.18, "volume_Å3_per_atom": 34.85, "magnetic_order": "antiferromagnetic", "kind_of_order_is_decided_in_this_method": true, "net_moment_μB_per_formula_unit": 0.0, "formation_energy_with_spin_orbit_eV_per_atom": -0.378, "band_gap_with_spin_orbit_eV": 0.0, "states_at_fermi_level_with_spin_orbit_per_eV_per_atom": 0.91, "dimensions_of_bonding": 3, "is_polar": true, "nearest_neighbours_Å": {"La–Ir": 2.76, "Ca–Ir": 3.06}, "neighbours": {"Ca": "1 Ir at 3.06 Å, 6 La at 3.73 to 3.96 Å and 2 Ca at 3.95 Å", "La1": "2 Ir at 2.82 and 3.50 Å, 5 La at 3.67 to 3.86 Å and 2 Ca at 3.81 and 3.86 Å", "La2": "2 Ir at 2.76 and 2.99 Å (99° apart), 7 La at 3.65 to 3.84 Å and 2 Ca at 3.85 and 3.88 Å", "La3": "2 Ir at 2.83 and 3.00 Å (97° apart), 6 La at 3.65 to 3.86 Å and 2 Ca at 3.73 and 3.96 Å", "Ir": "6 La (5 at 2.76 to 3.00 and 1 at 3.50 Å) and 1 Ca at 3.06 Å"}, "lowest_mixture_of_other_formulas": [{"formula": "La3Ir", "space_group": "Pnma", "share_of_atoms": 0.8, "formation_energy_eV_per_atom": -0.535, "structure_is_from": "the Materials Project"}, {"formula": "Ca", "share_of_atoms": 0.2}], "energy_above_that_mixture_meV_per_atom": 40}, "notes_on_the_results": {"notes": ["DFT reaches this structure both by itself and after a learned potential has taken the relaxation's first steps. No distortion of lower symmetry was looked for, except any that an order of spins or orbitals brings, so the crystal may be unstable against one.", "Only some starts reach its moments, and DFT often gives such a metal moments that the real one lacks, so this one's may not be real."]}, "run_times": {"relaxation_and_ground_state": ["The learned potential PET-MAD, first guess at the structure, which DFT may not use (10 atoms): 12 s on 4 vCPUs (AMD EPYC).", "r²SCAN single point, 3 runs (10 atoms): from 19 s (96 k-points, light settings) to 2.4 min (36 k-points, spin-polarised) on 4 vCPUs, summing to 4.2 min.", "r²SCAN single point, 20 runs (10 atoms): from 32 s (280 k-points) to 6.5 min (280 k-points, spin-polarised) on 16 vCPUs, summing to 28 min.", "r²SCAN relaxation, 2 runs (10 atoms): 21 s (48 k-points, 5 steps) and 51 s (120 k-points, 7 steps) on 16 vCPUs (Intel Xeon).", "r²SCAN single point with band energies (10 atoms, 280 k-points, bands at 334 k-points, spin-polarised): 8.0 min on 16 vCPUs (Intel Xeon).", "r²SCAN single point with density of states (10 atoms, 60 k-points, 480-point k-mesh for the density of states, spin-polarised): 1.9 min on 16 vCPUs (Intel Xeon).", "r²SCAN+SOC single point with density of states (10 atoms, 60 k-points, 480-point k-mesh for the density of states): 6.0 min on 16 vCPUs (Intel Xeon).", "Together these used 12 vCPU-hours."]}}